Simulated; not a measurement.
{"formula": "YCu3Mn4O12", "space_group": "Im-3", "property": "optical response and colour of a metal", "method": {"name": "r²SCAN+U (U = 1.7 eV on Mn)", "program": "dft", "known_error": "In our tests on 21 metals, its reflectance near 633 nm missed the measured one by 4 percentage points in the median, but by 19 to 28 in copper, TiN and AuAl₂, and in an earlier test by 38 in VN."}, "notes": ["The spectrum is that of independent particles, without local fields or spin–orbit coupling. The free electrons' damping isn't calculated, but taken as 0.1 eV. The transitions between bands are smeared by 0.1 eV, and their lifetimes, which would smooth peaks and dips, are left out.", "A reflectance is a flat surface's at normal incidence, and the colour is that of its mirror reflection in daylight. They and ε are means over polarisations. The film is free-standing and has that mean ε, and the sunlight is AM1.5G. The sphere is far smaller than the wavelength, and a value for a range is a mean over photon energy.", "These are the figures of the magnetic order that is given, and can change much with that order. The plasma energy and colour can be far off if the moments are false.", "The lowest plasmon is taken as the first energy at which ε₁ rises through zero with an ε₂ under 2, or under 5 if that zero is sharp.", "The remaining notes are on the crystal's structure and ground state.", "r²SCAN binds monovalent Cu in oxides too weakly against divalent Cu and the metal, by about 0.1 eV for each Cu atom in our test against measurement. So it makes Cu₂O unstable against CuO and Cu, though the real one is stable.", "r²SCAN+U can choose the wrong magnetic order, or give one to a crystal that really has none."], "caution": "The crystal's structure or ground state is in some doubt; see the notes after the results.", "structure": {"cell": {"a": 7.256}, "sites": [["Y", "2a", 0, 0, 0], ["Cu", "6b", 0, 0.5, 0.5], ["Mn", "8c", 0.25, 0.25, 0.25], ["O", "24g", 0, 0.1772, 0.298]], "relaxed_in": "r²SCAN+U (U = 1.7 eV on Mn)", "starting_structure": "a measured one from the Crystallography Open Database"}, "values": {"unscreened_plasma_energy_of_free_electrons_eV": 2.04, "lowest_plasmon_eV": null, "interband_onset_eV": null, "reflectance_percent": {"450 nm": 27, "550 nm": 26, "633 nm": 25, "650 nm": 26}, "permittivity_at_633_nm": {"ε1": 6.8, "ε2": 4.6}, "interband_ε2": {"0.5 eV": 4.8, "0.75 eV": 1.9, "1 eV": 2.0, "1.25 eV": 2.7, "1.5 eV": 3.0, "2 eV": 4.3, "3 eV": 5.6, "5 eV": 5.2}, "colour_CIELAB": {"L*": 58, "a*": 0, "b*": -2, "C*": 2}, "sunlight_absorbed_by_an_opaque_piece_percent": 74, "daylight_through_a_10_nm_film_percent": 59, "absorption_of_a_small_sphere_in_water_um2_per_um3": {"400 to 700 nm": 9.9, "700 to 1350 nm": 4.2}, "mean_interband_ε2_from_800_to_2500_nm": 2.6}, "ground_state": {"method": "r²SCAN+U", "program": "dft", "energy_above_hull_meV_per_atom": 11, "magnetic_order": "ferrimagnetic"}, "notes_on_the_results": {"notes": ["The mean ε₁ first rises through zero at 0.78 eV, but with an ε₂ of 2.6 that is too damped to count as a plasmon. With such a loss a zero counts only if its width is under a fifth of its energy, and this one's width is 0.19 eV, which depends on the assumed damping. The mean ε has no plasmon up to 24 eV.", "Up to 8 eV, the mean ε₂ of the transitions between bands has a local peak of 9.3 at 4.2 eV. It is already over 1 at 0.3 eV, the lowest energy that is looked at, so no onset is given.", "Between 0.5 and 5 eV, a small sphere of it in water absorbs with its most prominent peak at 0.70 eV, where its cross-section for each volume is 21 μm² per μm³ and ε is −2.6 + 3.4i. By 5 eV that cross-section has risen further, to 61. The sphere's plasmon needs ε₁ near −3.5 and a small ε₂.", "The remaining notes are on the crystal's structure and ground state.", "The crystal comes out as a metal with its U, which suits insulators: a U favours moments, and an order of charges or orbitals that would open a gap can be missed."]}, "run_times": {"this_property": ["r²SCAN+U single point with independent-particle optics (20 atoms, 8×8×8 k-mesh, 91 empty bands, spin-polarised): 9.8 min on 16 vCPUs (AMD EPYC)."]}}